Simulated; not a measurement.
{"formula": "Ni2MnGe", "space_group": "Cmcm", "property": "plasma frequency and Fermi velocity", "method": {"name": "r²SCAN", "program": "The DFT code and BoltzTraP2 26.3.1", "known_error": "In our tests on 28 metals, its plasma frequencies missed the measured ones by 13% in the median and were mostly too high, most of all in the magnets Fe and FeSn, at 1.7 and 2.6 times the measured."}, "notes": ["BoltzTraP2 interpolated the bands from 344 irreducible k-points. The sums over the Fermi surface are at 300 K, without spin–orbit coupling. The plasma frequency is Drude's, unscreened. All electrons are taken to have one mean free path λ, which isn't calculated. Correlations that make electrons heavier are left out.", "These are the figures of the magnetic order that is given, and can change much with that order.", "The remaining notes are on the crystal's structure and ground state.", "r²SCAN can give a metal moments that are too large, or that the real one lacks, and can choose the wrong order."], "caution": "The crystal's structure or ground state is in some doubt; see the notes after the results.", "structure": {"cell": {"a": 3.092, "b": 9.739, "c": 6.711}, "sites": [["Ni", "8f", 0, 0.1279, 0.046], ["Mn", "4c", 0, 0.4683, 0.25], ["Ge", "4c", 0, 0.7454, 0.25]], "relaxed_in": "r²SCAN", "starting_structure": "a calculated one from the Alexandria database"}, "values": {"plasma_frequency_eV": 4.24, "rms_fermi_velocity_1e5_m_per_s": 5.43, "resistivity_times_mean_free_path_1e-16_ohm_m2": 15.6, "lowest_plasma_frequency_eV": 3.63, "highest_plasma_frequency_eV": 5.23, "resistivity_times_mean_free_path_along_best_axis_1e-16_ohm_m2": 10.1, "resistivity_times_mean_free_path_along_worst_axis_1e-16_ohm_m2": 22.3, "spin_polarisation_of_current_percent": 53}, "ground_state": {"method": "r²SCAN", "program": "dft", "energy_above_hull_meV_per_atom": 45, "magnetic_order": "ferromagnetic"}, "notes_on_the_results": {"notes": ["The plasma frequency is 5.23 eV along a, 3.66 along b and 3.63 along c, with a root mean square of 4.24.", "The resistivity times λ is 10.1 × 10⁻¹⁶ Ω m² along a, 20.8 along b and 22.3 along c, with a harmonic mean of 15.6.", "The mean plasma frequency is 3.70 eV for the majority spin and 2.07 eV for the minority spin, which add in squares. In these sums the two spins have 0.20 and 0.10 states per eV and atom, with root-mean-square velocities of 5.83 and 4.55 × 10⁵ m/s. With one relaxation time, the current's spin polarisation is 53%, in favour of the majority spin.", "The remaining notes are on the crystal's structure and ground state.", "Another structure of this formula, one from the Materials Project in space group Fm-3m, lies 20 meV per atom below the crystal."]}, "run_times": {"this_property": ["r²SCAN single point with band energies, 3 runs (8 atoms, 960 k-points, spin-polarised): from 10 s (bands at 144 k-points) to 22 s (bands at 320 k-points) on 16 vCPUs (AMD EPYC), summing to 46 s.", "BoltzTraP2, band interpolation and Boltzmann transport, 2 runs (8 atoms, 12 bands): 10 s (144 irreducible k-points) and 12 s (344 irreducible k-points) on 4 vCPUs (AMD EPYC).", "Together these used 14 vCPU-minutes."]}}